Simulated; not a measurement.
{"formula": "SrPtZn2", "space_group": "R-3m", "property": "relaxed structure and formation energy", "method": {"name": "r²SCAN", "program": "our DFT code", "known_error": "On alloys and other crystals with few anions or none in our tests, it missed measured formation enthalpies by 0.05 eV per atom and volumes by 1.5% on average. Its competing phases and elements may have used any of our builds. Put on one zero, their energies agreed within 0.13 meV per atom in nine of ten, but about one magnetic run in fifty ended in another state."}, "notes": ["A learned potential took the relaxation's first steps, and DFT finished it. No distortion of lower symmetry was looked for, except any that an order of spins or orbitals brings, so the crystal may be unstable against one.", "The values with spin–orbit coupling rest on a further run, with no atom moved. All the others leave it out. In our tests on six compounds, our DFT code and VASP differed by 0.01 eV per atom on average in the coupling's effect on the formation energy.", "The hull is built from a list of measured and predicted phases of these elements, in the same method. Most of those were relaxed by a learned potential and then loosely by DFT, which in a few left the potential's cell as it was.", "In our tests the cohesive energies of 22 transition metals missed by 0.4 eV per atom on average, and a compound carries its elements' errors in proportion.", "The states at the Fermi level are averaged over about 0.1 eV.", "The formation energy is relative to fcc Sr (ferromagnetic in r²SCAN, unlike the real metal; the moments lower that metal by about 8 meV per Sr atom), fcc Pt and hcp Zn."], "values": {"formation_energy_eV_per_atom": -0.606, "energy_above_hull_meV_per_atom": 26, "cohesive_energy_eV_per_atom": 3.21, "band_gap_eV": 0.0, "states_at_fermi_level_per_eV_per_atom": 0.45, "unenhanced_sommerfeld_coefficient_mJ_per_K2_per_mol_of_atoms": 1.06, "density_g_per_cm3": 7.81, "volume_Å3_per_atom": 21.97, "magnetic_order": "none", "formation_energy_with_spin_orbit_eV_per_atom": -0.592, "band_gap_with_spin_orbit_eV": 0.0, "states_at_fermi_level_with_spin_orbit_per_eV_per_atom": 0.45, "dimensions_of_bonding": 3, "is_polar": false, "nearest_neighbours_Å": {"Pt–Zn": 2.56, "Sr–Zn": 3.16}, "neighbours": {"Sr": "8 Zn (2 at 3.16 and 6 at 3.33 Å) and 6 Pt at 3.67 Å", "Pt": "6 Zn at 2.56 Å and 6 Sr at 3.67 Å [icosahedron]", "Zn": "3 Pt at 2.56 Å, 3 Zn at 2.70 Å and 4 Sr (1 at 3.16 and 3 at 3.33 Å)"}, "lowest_mixture_of_other_formulas": [{"formula": "SrPtZn", "space_group": "P6_3/mmc", "share_of_atoms": 0.536, "formation_energy_eV_per_atom": -0.778, "structure_is_from": "Alexandria"}, {"formula": "SrPt2Zn4", "space_group": "P4_2/mnm", "share_of_atoms": 0.25, "formation_energy_eV_per_atom": -0.633, "structure_is_by_analogy": true}, {"formula": "SrZn5", "space_group": "Pnma", "share_of_atoms": 0.214, "formation_energy_eV_per_atom": -0.26, "structure_is_from": "the Materials Project"}], "energy_above_that_mixture_meV_per_atom": 25}, "structure": {"cell": {"a": 4.355, "c": 16.055}, "sites": [["Sr", "3a", 0, 0, 0], ["Pt", "3b", 0, 0, 0.5], ["Zn", "6c", 0, 0, 0.1971]], "relaxed_in": "r²SCAN", "before_relaxation": {"source": "a calculated one from the Alexandria database", "space_group": "R-3m", "cell": {"a": 4.392, "c": 16.177}, "sites": [["Sr", "3a", 0, 0, 0], ["Pt", "3b", 0, 0, 0.5], ["Zn", "6c", 0, 0, 0.1999]]}}, "notes_on_the_results": {"notes": ["The crystal lies 26 meV per atom above another structure of this formula, one built by analogy with a form of CaPtZn₂, in space group Pnma. That structure has a formation energy of −0.632 eV per atom and 20.4 Å³ per atom, and is listed with 16 atoms in its primitive cell. On its own mesh of k-points, that structure's gap is zero in r²SCAN.", "No lower state came from starting with parallel spins."]}, "run_times": {"relaxation_and_ground_state": ["The learned potential PET-MAD, first guess at the structure, which DFT may not use (4 atoms): 8 s on 4 vCPUs (AMD EPYC).", "Our DFT code, r²SCAN single point, 4 runs (4 atoms): from 8 s (128 k-points, spin-polarised) to 12 s (432 k-points, spin-polarised, light settings) on 4 vCPUs (Intel Xeon), summing to 40 s.", "Our DFT code, r²SCAN relaxation (4 atoms, 500 k-points, 5 steps): 17 s on 4 vCPUs (Intel Xeon).", "Our DFT code, r²SCAN relaxation (4 atoms, 2,560 k-points, 4 steps): 6 s on 16 vCPUs (AMD EPYC).", "Our DFT code, r²SCAN single point with band energies (4 atoms, 675 k-points, bands at 264 k-points): 26 s on 4 vCPUs (Intel Xeon).", "Our DFT code, r²SCAN single point with density of states (4 atoms, 2,000 k-points): 27 s on 4 vCPUs (Intel Xeon).", "Our DFT code, r²SCAN+SOC single point with density of states (4 atoms, 2,000 k-points): 17 s on 16 vCPUs (Intel Xeon).", "Together these used 14 vCPU-minutes."]}}